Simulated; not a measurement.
{"property": "capture of carriers at a defect's level", "host": "crystalline InGaZnO₄, with Ga and Zn ordered in rows", "formula": "InGaZnO4", "space_group": "P2/m", "defect": "Sn on a site of In next to W on a site of In", "symbol": "Sn_In–W_In", "level": "(+3/+2)", "lies_on": "site 2 of In's 2 kinds (6 O at a mean 2.19 Å in the crystal) and site 2 of In's 2 kinds (6 O at a mean 2.19 Å in the crystal)", "method": "Every value is calculated by DFT, and not measured, in our plane-wave PAW DFT code. Each is under its method's name: the screened hybrid HSE06; DD-r²SCAN, which is r²SCAN with a share of 1/ε∞ = 0.247 of unscreened exact exchange; the middle-range hybrid HISS; or plain r²SCAN, whose gap is too narrow. The cell has 168 sites, on r²SCAN's lattice, with one mean-value k-point and smooth cutoffs centred on 510 eV (HSE06 and HISS) and 540 eV (DD-r²SCAN and r²SCAN). Each charge's start came from a search of many sites, shapes and spins in r²SCAN and HSE06, on an earlier build. HSE06 relaxed those starts. To find two states that a downhill path joins, one charge's structure is then given the other charge and relaxed. Each method relaxed both states at those spins, and followed each along the line through the minima, with closed shells kept unpolarised. Lower electronic states were searched for at both minima's structures, and not at the other points. The points take a looser SCF tolerance than the default, which moved a test's energy by under 0.2 meV. Where the carrier leaves its orbital on the defect, the difference of the two curves is extended as a straight line. Levels have Kumagai and Oba's correction (Phys. Rev. B 89, 195205), and count from that method's own band edges. The ions beyond the cell are added, as a second vibration that a point charge displaces, to the relaxation energies, Huang–Rhys factors, light, barriers and cross-sections. Cross-sections follow Alkauskas, Yan and Van de Walle (Phys. Rev. B 90, 075202), on each method's anharmonic curves. All take HSE06's electron–phonon coupling with the bands within 26 meV of the edge, uncorrected for the cell's charge, and a point charge's Sommerfeld factor at HSE06's harmonic mean mass. That analysis is by our own code. There is no spin–orbit coupling, dispersion term, vibrational entropy or narrowing of the gap by vibrations.", "lab_check": {"result": "This kind missed most of the marks that were set before it was compared with measurements. Only its levels passed. The figures are HSE06's, mostly for Si, Ge and GaN, and no gate oxide or silicon nitride was checked.", "levels": "Passed in HSE06 and DD-r²SCAN, and missed in the other two. 55 of 57 were found, and missed by 0.13 eV on average (10% of the gap), and by up to 0.67. DD-r²SCAN's missed by 0.13, HISS's by 0.18 and r²SCAN's by 0.28. Differences within a host missed by 0.14 eV, which is 90% of their mean size, though those over 0.2 eV had the right sign in 93% of pairs. The only three in oxides (Ga₂O₃ and ZnO) were all about 0.4 eV too shallow (34 to 71% of their depth). HSE06's gaps of GaN and AlN are 8% too narrow, and the other hybrids' 5 to 16% too wide. Oxides' gaps may be further off.", "relaxation_energies": "Missed. 20 were too large by 0.17 eV on average (53% of the measured mean), as an offset and not a factor, and the other hybrids' were larger still. In GaN about 0.07 eV of that comes from how the measured ones are defined. Changes within a host were good to 28%, and those over 0.1 eV had the right sign in 96% of pairs. Ten phonon energies were 37% too low, largely as they leave out the ions beyond the cell.", "light": "Missed. All 16 energies were too low, by 0.45 eV on average (17%; DD-r²SCAN's missed by 12% and HISS's by 11%) and by up to 1.3 in ZnO, though changes over 0.2 eV within a host all had the right sign. Ten widths in GaN were within 11% on average, but their order was unreliable.", "cross_sections": "Missed badly. 30 of 44 got a value. The 16 that release under three times their relaxation energy were off by a median factor of 10, and by up to 10⁵. The other 14 were off by a median factor of about 6,000, and by up to 10¹⁰ or more, nearly all too low, as were all 7 at attractive centres.", "barriers": "Missed. The cross-sections' own had a value for only 11, which missed by 0.02 eV on average, or as much as their size. Of the 16 classical barriers on the curves, 8 were under 0.1 eV, and the rest were 0.12 to 2.3 eV. So a high barrier or a small cross-section here doesn't show that the real capture is slow."}, "known_error": "A random sample, of 69 levels of 25 defects, was repeated in HSE06 in a cell about twice as large, at one k-point. In gaps over 2 eV the levels moved by 0.3% of the gap on average, the relaxation energies by 1.5% of their mean and the barriers by 5% of theirs. In narrower gaps those were 1.3%, 7% and 27%, the last mostly in a few cases. Cross-sections typically moved under twofold, but at worst by over 10⁵ (in Ge). By the later, fuller set of those repeats, about one in nine distances between the minima, and one in seven Huang–Rhys factors, moved by 10% or more. Searching 26 crossings in all coordinates changed their barriers by about 20% of their mean, and lowered 5 by over 0.1 eV. In a small cell, VASP's HSE06 repeated 172 sums of the two relaxation energies to 0.3% of their mean in the wider gaps, and to 0.5% in the narrower. In one more it ended in another electronic state, and was 55% higher. A barrier that rests on an extended curve is rough. Searching 61 defects again, with three times the random moves, found a lower state at 7 of their 183 stable charges (4%).", "definitions": "Q is the mass-weighted distance along the straight line from the higher charge's minimum (x = 0) to the lower's (x = 1). A charge's relaxation energy is its energy at the other's structure above its own minimum. Its phonon energy is from the cell's curvature along Q about that minimum, and its Huang–Rhys factor counts the phonons in its relaxation. A barrier on the curves is the least classical energy at which the two states meet, with the carrier at its band's edge. Tunnelling or a crossing off the line can make a real activation energy far lower, and a repulsive centre's field adds to it. Marcus's is (released − λ)²/4λ, for the mean relaxation energy λ, where the two are within twofold. A capture is inverted if it releases more than the final charge's relaxation energy. Light's energies are vertical ones, between the level and that band's edge. They're given where they lie in the gap and both charges keep the carrier on the defect, and don't show that it glows. A width is at half height, for a Gaussian. It takes one vibration along the line for all those in the cell, and so is narrower than they would give wherever soft and stiff ones both take part. A cross-section is for direct capture by many phonons alone, into one final structure, and is the coefficient over √(3kT/m), with the density-of-states mass. It leaves out capture through excited or hydrogen-like states, other vibrations, Auger capture and light, so a real one can be far larger. The carrier is taken to be in its band, though many oxides trap holes by themselves. A host's atom between the sites, with an empty site beside it, has sometimes just swung aside by about 1 Å, with its bonds whole. A small v is a vacancy.", "notes_with_values_in_HSE06_unless_they_name_another_method": ["Some of these results are doubtful; see the notes after them."], "band_gap_eV": {"HSE06": 3.02, "DD-r²SCAN": 4.08, "HISS": 4.04, "r²SCAN": 1.79}, "level_above_valence_band_eV": {"HSE06": 2.4, "DD-r²SCAN": 2.85, "HISS": 2.84, "r²SCAN": 1.56}, "distance_between_the_minima_u½Å": {"HSE06": 1.97, "DD-r²SCAN": 2.02, "HISS": 2.07, "r²SCAN": 1.83}, "longest_move_of_an_atom_Å": {"HSE06": 0.14, "DD-r²SCAN": 0.14, "HISS": 0.14, "r²SCAN": 0.13}, "part_of_each_relaxation_energy_from_ions_beyond_the_cell_eV": 0.26, "states": [{"charge": 3, "net_spin_μB": 1, "structure_in_HSE06": "One Sn lies on a 6-fold site of In, with 6 O at 2.05 to 2.16 Å. One W lies on a 6-fold site of In, with 6 O at 1.90 to 2.08 Å. Those two atoms are 3.31 Å apart.", "relaxation_energy_eV": {"HSE06": 1.03, "DD-r²SCAN": 1.1, "HISS": 1.15, "r²SCAN": 0.91}, "phonon_energy_meV": {"HSE06": 42, "DD-r²SCAN": 43, "HISS": 43, "r²SCAN": 41}, "Huang_Rhys_factor": {"HSE06": 22.0, "DD-r²SCAN": 23.0, "HISS": 24.0, "r²SCAN": 19.0}}, {"charge": 2, "net_spin_μB": 2, "structure_in_HSE06": "One Sn lies on a 6-fold site of In, with 6 O at 2.06 to 2.14 Å. One W lies on a 6-fold site of In, with 6 O at 2.01 to 2.14 Å. Those two atoms are 3.29 Å apart.", "relaxation_is_a_rough_one_from_an_extended_curve_in": "HSE06 and r²SCAN", "relaxation_energy_eV": {"HSE06": 0.99, "DD-r²SCAN": 1.09, "HISS": 1.15, "r²SCAN": 0.78}, "phonon_energy_meV": {"HSE06": 40, "DD-r²SCAN": 41, "HISS": 42, "r²SCAN": 39}, "Huang_Rhys_factor": {"HSE06": 22.0, "DD-r²SCAN": 24.0, "HISS": 25.0, "r²SCAN": 17.0}}], "electron_capture": {"reaction": "Sn_In–W_In(+3) + e⁻ → Sn_In–W_In(+2)", "centre": "attractive", "energy_released_eV": {"HSE06": 0.62, "DD-r²SCAN": 1.23, "HISS": 1.21, "r²SCAN": 0.23}, "barrier_rests_on_an_extended_curve_in": "HSE06, DD-r²SCAN, HISS and r²SCAN", "barrier_on_the_curves_eV": {"HSE06": 0.04, "DD-r²SCAN": 0.0, "HISS": 0.0}, "Marcus's_barrier_eV": {"HSE06": 0.04, "DD-r²SCAN": 0.0, "HISS": 0.0, "r²SCAN": 0.11}, "emitted_light_eV": {"DD-r²SCAN": 0.14, "HISS": 0.06}, "absorbed_light_that_frees_the_carrier_eV": {"HSE06": 1.64, "DD-r²SCAN": 2.33, "HISS": 2.36, "r²SCAN": 1.13}, "doubts_on_the_cross_section": "A value over 1.7e-13 cm² passes what s-wave scattering allows at 300 K, so it only shows that the capture is very fast.", "direct_multiphonon_cross_section_at_300_K_cm²": {"HSE06": 6.8e-14, "DD-r²SCAN": 2.8e-13, "HISS": 3.1e-13, "r²SCAN": 4.9e-15}, "its_range_among_the_hybrids_in_decades": 0.7, "in_HSE06": {"coupling_eV_per_u½Å": 0.054, "coupling_taken_at": "Sn_In–W_In(+2)", "Sommerfeld_factor_at_300_K": 21.0, "coefficient_at_300_K_cm³_per_s": 1.6e-06, "cross_section_cm²": {"150 K": 1.1e-13, "450 K": 5.2e-14}, "its_activation_energy_near_300_K_eV": -0.02}}, "hole_capture": {"reaction": "Sn_In–W_In(+2) + h⁺ → Sn_In–W_In(+3)", "centre": "repulsive", "energy_released_eV": {"HSE06": 2.4, "DD-r²SCAN": 2.85, "HISS": 2.84, "r²SCAN": 1.56}, "barrier_rests_on_an_extended_curve_in": "HSE06, DD-r²SCAN and HISS", "Marcus's_barrier_eV": {"HSE06": 0.48, "DD-r²SCAN": 0.7, "HISS": 0.62, "r²SCAN": 0.16}, "emitted_light_eV": {"HSE06": 1.38, "DD-r²SCAN": 1.75, "HISS": 1.69, "r²SCAN": 0.66}, "its_width_at_0_K_eV": {"HSE06": 0.51, "DD-r²SCAN": 0.53, "HISS": 0.54, "r²SCAN": 0.49}, "absorbed_light_that_frees_the_carrier_eV": {"DD-r²SCAN": 3.94, "HISS": 3.99}, "doubts_on_the_cross_section": "A point charge overstates the repulsion of so heavy or weakly screened a carrier.", "direct_multiphonon_cross_section_at_300_K_cm²": {"HSE06": "under 1e-24", "DD-r²SCAN": "under 1e-24", "HISS": "under 1e-24", "r²SCAN": 1.1e-24}, "in_HSE06": {"coupling_eV_per_u½Å": 0.0042, "coupling_taken_at": "Sn_In–W_In(+2)", "Sommerfeld_factor_at_300_K": 1.3e-06}}, "agreement_between_methods": {"the_level_lies": {"in the gap's upper half": "HSE06, DD-r²SCAN, HISS and r²SCAN"}, "the_lower_barrier_on_the_curves_is": {"the electron's": "HSE06, DD-r²SCAN and HISS", "neither, within 0.05 eV or both too high": "r²SCAN"}, "the_electron's_capture_is": {"not inverted": "HSE06 and r²SCAN", "inverted": "DD-r²SCAN and HISS"}, "the_hole's_capture_is": {"inverted": "HSE06, DD-r²SCAN, HISS and r²SCAN"}, "range_of_λ_among_the_hybrids_as_percent_of_its_mean": 13}, "atoms_in_HSE06": {"orbital_that_takes_the_carrier": "By Löwdin's projections at x = 0.5 and one k-point, which can make like atoms differ, it has 69% on W1 (mostly d), 5% on O1 (mostly p) and 5% on O2 (mostly p), and 1% on the half of the atoms that is furthest from the defect.", "bonds_and_near_distances_that_change_most_Å_from_+3_to_+2": ["In1–O1 2.349 → 2.216", "O2–W1 1.904 → 2.017", "O1–W1 1.902 → 2.013", "In2–O2 2.351 → 2.252", "O3–W1 2.014 → 2.109", "Zn1–O2 2.148 → 2.056"], "columns": "atom | place at x = 0, in Å from the defect's middle | move to x = 1, in Å | moments at x = 0 and 1, in μB | Bader charges likewise", "nearest_atoms": ["Sn1 | 0.82 -1.43 0.00 | 0.01 0.01 -0.01 | 0.02 0.03 | 2.55 2.54", "W1 | -0.82 1.43 0.00 | 0.01 -0.01 -0.01 | 0.79 1.57 | 2.91 2.52", "O1 | -2.23 0.57 -0.96 | -0.14 -0.01 0.00 | -0.01 0.04 | -1.26 -1.30", "O2 | 0.62 2.21 0.95 | 0.12 0.05 0.01 | -0.01 0.04 | -1.26 -1.30", "O3 | -2.29 2.31 1.06 | -0.10 0.01 0.01 | 0.04 0.05 | -1.30 -1.32", "O4 | -0.85 3.14 -1.07 | -0.01 0.01 0.00 | 0.04 0.04 | -1.30 -1.32", "O5 | 2.38 -0.49 0.97 | 0.02 -0.03 0.02 | 0.01 0.01 | -1.29 -1.30", "O6 | -0.76 -2.31 -0.96 | 0.00 0.01 -0.01 | 0.01 0.01 | -1.29 -1.30", "O7 | 0.66 0.43 -1.06 | 0.10 -0.01 -0.01 | 0.02 0.04 | -1.32 -1.32", "O8 | -0.71 -0.36 1.06 | 0.02 0.01 -0.01 | 0.02 0.02 | -1.32 -1.33", "O9 | 2.37 -2.31 -1.09 | 0.01 -0.01 0.00 | 0.00 0.00 | -1.33 -1.33", "O10 | 0.82 -3.22 1.10 | 0.00 0.01 -0.01 | 0.00 0.00 | -1.33 -1.33", "In1 | -4.18 1.44 0.00 | 0.02 -0.01 0.00 | 0.00 0.02 | 1.99 1.98", "In2 | 0.85 4.35 0.00 | 0.01 -0.04 0.03 | 0.00 0.01 | 1.99 1.98", "Zn1 | 0.84 2.38 3.09 | 0.01 0.01 -0.08 | 0.00 0.01 | 1.37 1.36"]}, "curves_in_HSE06": {"columns": "x | Q in u½Å | the cell's energy in eV above its own minimum, of Sn_In–W_In(+3) | of Sn_In–W_In(+2). Brackets mark a point that the curve leaves out, as one charge's electrons are changing their state there or before it, and a dash one that wasn't obtained.", "points": ["-1.66 | -3.27 | 2.603 | –", "-1.24 | -2.45 | 1.414 | –", "-0.83 | -1.64 | 0.613 | (1.300)", "-0.42 | -0.82 | 0.149 | (0.839)", "0.00 | 0.00 | 0.000 | (0.641)", "0.25 | 0.49 | 0.050 | 0.419", "0.50 | 0.98 | 0.197 | 0.189", "0.75 | 1.48 | 0.437 | 0.047", "1.00 | 1.97 | 0.765 | 0.000", "1.43 | 2.81 | 1.514 | 0.140", "1.89 | 3.72 | (2.531) | 0.599", "2.36 | 4.65 | – | 1.400", "2.86 | 5.62 | – | 2.601"]}, "host_crystal": {"primitive_cell_Å": ["6.6346 0.0248 0.0275", "-1.6479 2.8543 0.0000", "1.6985 0.9806 8.6074"], "supercell_matrix": [[-2, -3, 1], [0, 3, -1], [-1, -3, -1]], "nearest_image_Å": 13.2, "means_over_directions_in_r²SCAN": {"optical_permittivity": 4.05, "static_permittivity": 11.9, "mean_longitudinal_optical_phonon_meV": 70}, "masses_of_one_band_and_valley_in_HSE06": {"electron": {"density_of_states": 0.25, "harmonic_mean": 0.25}, "hole": {"density_of_states": 2.1, "harmonic_mean": 1.7}}}, "notes_on_the_results": {"notes_with_values_in_HSE06_unless_they_name_another_method": ["This Sn_In–W_In(+2) lies 0.11 eV above the lowest that was found at that charge, which lies on site 1 of In's 2 kinds (6 O at a mean 2.19 Å in the crystal) and site 1 of In's 2 kinds (6 O at a mean 2.19 Å in the crystal). The level between the two charges' lowest states, which needs a change of site, is at 2.29 eV from the valence band's edge.", "In the search for starts this pair at +3 and +2 lay above its separated parts at every Fermi level, so there it isn't bound, and would last only while they can't move.", "In DD-r²SCAN and HISS the carrier changes its orbital on the defect between the minima. The curves keep to one orbital, so barriers beyond that change are less sure."]}, "run_times": ["HSE06 relaxation and search for lower electronic states in our DFT code, 4 runs (168 atoms): 41 to 75 s each on one H100.", "HSE06 in our DFT code: both charges' relaxations, the points of both curves, and the searches for lower electronic states (168 atoms): 361 s on one H100.", "HSE06 relaxation of the perfect supercell, and band edges in the primitive cell, in our DFT code (168 atoms): 20 s on one H200.", "HSE06 electron–phonon couplings with the band edges in our DFT code (168 atoms): 128 s on one H100.", "DD-r²SCAN in our DFT code: both charges' relaxations, the points of both curves, and the searches for lower electronic states (168 atoms): 507 s on one H100.", "DD-r²SCAN relaxation of the perfect supercell, and band edges in the primitive cell, in our DFT code (168 atoms): 27 s on one H200.", "HISS in our DFT code: both charges' relaxations, the points of both curves, and the searches for lower electronic states (168 atoms): 490 s on one H100.", "HISS relaxation of the perfect supercell, and band edges in the primitive cell, in our DFT code (168 atoms): 41 s on one H200.", "r²SCAN in our DFT code: both charges' relaxations, the points of both curves, and the searches for lower electronic states (168 atoms): 1,874 s on 32 vCPUs (AMD EPYC 9755).", "r²SCAN relaxation of the perfect supercell, and band edges in the primitive cell, in our DFT code (168 atoms): 18 s on 32 vCPUs (AMD EPYC)."]}